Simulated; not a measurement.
{"formula": "MgCo5(P2O7)4", "space_group": "P-1", "property": "relaxed structure and formation energy", "method": {"name": "r²SCAN+U (U = 2.3 eV on Co)", "program": "dft", "known_error": "On oxides and halides with a U in our tests, it missed measured formation enthalpies by 0.03 eV per atom and volumes by 1% on average. Its competing phases and elements may have used any of our builds. Put on one zero, their energies agreed within 0.13 meV per atom in nine of ten, but about one magnetic run in fifty ended in another state."}, "notes": ["The hull is built from a list of measured and predicted phases of these elements, in the same method. Most of those were relaxed by a learned potential and then loosely by DFT, which in a few left the potential's cell as it was.", "The energies of the metals with a U, and of O₂, F₂ and Cl₂, each have a shift that is fitted to measured formation enthalpies.", "A label such as Co1 counts that element's sites, in the structure's order.", "The formation energy is relative to hcp Mg, Co's fitted energy, black P (measured enthalpies usually start from red P or else from white P, which lies higher) and O₂'s fitted energy.", "Its gap is called direct or indirect in the zone of the magnetic cell, which is twice as large as the crystal's primitive cell and folds its bands.", "In our tests on oxides, the gap in r²SCAN with a U missed measured ones by 0.5 eV on average, and was about as often too wide as too narrow.", "r²SCAN+U can choose the wrong magnetic order, or give one to a crystal that really has none."], "caution": "Some of these results are doubtful; see the notes after them.", "values": {"formation_energy_eV_per_atom": -2.094, "energy_above_hull_meV_per_atom": 80, "band_gap_eV": 0.49, "gap_is_direct": true, "least_direct_gap_eV": 0.49, "density_g_per_cm3": 3.04, "volume_Å3_per_atom": 13.18, "magnetic_order": "antiferromagnetic", "kind_of_order_is_decided_in_this_method": false, "net_moment_μB_per_formula_unit": 0.0, "dimensions_of_bonding": 3, "is_polar": false, "nearest_neighbours_Å": {"P–O": 1.48, "Co–O": 1.82, "Mg–O": 1.98}, "neighbours": {"Mg": "4 O at 1.98 Å [MgO₄ square]", "Co1": "6 O (2 at 1.99, 2 at 2.10 and 2 at 2.13 Å) [CoO₆ octahedron, angles 76 to 104°]", "Co2": "5 O at 1.82 to 2.07 Å [CoO₅ square pyramid]", "Co3": "4 O at 1.82 to 1.91 Å [CoO₄ tetrahedron, angles 99 to 122°]", "P1, P2, P3 and P4": "4 O at 1.48 to 1.61 Å", "O1, O2, O6, O7, O8, O9, O12 and O13": "1 P at 1.48 to 1.56 Å and 1 Co at 1.82 to 1.99 Å (P–O–Co 119 to 171°)", "O3 and O14": "2 P at 1.58 to 1.61 Å (132 to 147° apart)", "O4 and O5": "1 P at 1.49 Å and 1 Mg at 1.98 Å", "O10 and O11": "1 P at 1.53 to 1.54 Å and 2 Co at 1.99 to 2.13 Å"}, "shortest_distances_of_other_pairs_Å": {"Co–Co": 3.22, "Mg–Co": 3.85}, "lowest_mixture_of_other_formulas": [{"formula": "Co2P2O7", "space_group": "P2_1/c", "share_of_atoms": 0.524, "formation_energy_eV_per_atom": -2.133, "structure_is_from": "the Materials Project"}, {"formula": "MgCoP4O12", "space_group": "C2/c", "share_of_atoms": 0.429, "formation_energy_eV_per_atom": -2.465, "structure_is_from": "the Materials Project"}, {"formula": "O2", "share_of_atoms": 0.048}], "energy_above_that_mixture_meV_per_atom": 80}, "structure": {"cell": {"a": 7.479, "b": 7.859, "c": 9.741, "alpha": 75.47, "beta": 87.68, "gamma": 88.77}, "sites": [["Mg", "1a", 0, 0, 0], ["Co", "1f", 0.5, 0, 0.5], ["Co", "2i", 0.2274, 0.6758, 0.5688], ["Co", "2i", 0.3004, 0.5897, 0.1187], ["P", "2i", 0.1084, 0.3584, 0.8003], ["P", "2i", 0.1656, 0.3069, 0.5149], ["P", "2i", 0.3339, 0.8943, 0.235], ["P", "2i", 0.4476, 0.7714, 0.8185], ["O", "2i", 0.0106, 0.2727, 0.4236], ["O", "2i", 0.0634, 0.549, 0.1619], ["O", "2i", 0.0653, 0.2864, 0.6648], ["O", "2i", 0.1548, 0.2035, 0.9175], ["O", "2i", 0.1631, 0.9389, 0.1606], ["O", "2i", 0.2321, 0.4963, 0.4639], ["O", "2i", 0.2519, 0.4955, 0.7483], ["O", "2i", 0.2949, 0.7347, 0.93], ["O", "2i", 0.3084, 0.1718, 0.5223], ["O", "2i", 0.3216, 0.8693, 0.3965], ["O", "2i", 0.3809, 0.8081, 0.6665], ["O", "2i", 0.4035, 0.3642, 0.1508], ["O", "2i", 0.4276, 0.7322, 0.2005], ["O", "2i", 0.4755, 0.0459, 0.1723]], "relaxed_in": "r²SCAN+U (U = 2.3 eV on Co)", "before_relaxation": {"source": "a calculated one from the Materials Project", "space_group": "P1", "cell": {"a": 7.592, "b": 7.804, "c": 10.315, "alpha": 71.67, "beta": 86.59, "gamma": 87.82}, "sites": [["Mg", "1a", 0, 0, 0], ["Co", "1a", 0.2477, 0.5635, 0.5227], ["Co", "1a", 0.3056, 0.5173, 0.0575], ["Co", "1a", 0.517, 0.9067, 0.4467], ["Co", "1a", 0.7178, 0.2989, 0.8296], ["Co", "1a", 0.7779, 0.2532, 0.3817], ["P", "1a", 0.1405, 0.2054, 0.7519], ["P", "1a", 0.1726, 0.1997, 0.4684], ["P", "1a", 0.3276, 0.8419, 0.1956], ["P", "1a", 0.4694, 0.6576, 0.7571], ["P", "1a", 0.5784, 0.1536, 0.135], ["P", "1a", 0.6901, 0.9839, 0.7025], ["P", "1a", 0.8614, 0.6108, 0.4375], ["P", "1a", 0.9091, 0.5921, 0.1586], ["O", "1a", 0.0117, 0.6256, 0.5305], ["O", "1a", 0.0131, 0.1881, 0.3826], ["O", "1a", 0.0702, 0.4919, 0.1138], ["O", "1a", 0.0801, 0.1632, 0.6183], ["O", "1a", 0.1619, 0.9521, 0.153], ["O", "1a", 0.2107, 0.0386, 0.8561], ["O", "1a", 0.2518, 0.3902, 0.4232], ["O", "1a", 0.2609, 0.3677, 0.6989], ["O", "1a", 0.306, 0.0548, 0.4669], ["O", "1a", 0.3192, 0.5977, 0.8653], ["O", "1a", 0.3496, 0.7676, 0.3519], ["O", "1a", 0.367, 0.6917, 0.1299], ["O", "1a", 0.4114, 0.6867, 0.6106], ["O", "1a", 0.4384, 0.3031, 0.0888], ["O", "1a", 0.4972, 0.9686, 0.1358], ["O", "1a", 0.5239, 0.8499, 0.7596], ["O", "1a", 0.6256, 0.1432, 0.7584], ["O", "1a", 0.6326, 0.1234, 0.2823], ["O", "1a", 0.6334, 0.531, 0.79], ["O", "1a", 0.6703, 0.0531, 0.5445], ["O", "1a", 0.7287, 0.7611, 0.4227], ["O", "1a", 0.738, 0.1781, 0.0305], ["O", "1a", 0.7579, 0.4584, 0.2073], ["O", "1a", 0.7795, 0.4211, 0.4872], ["O", "1a", 0.8572, 0.8953, 0.7566], ["O", "1a", 0.8682, 0.773, 0.0573], ["O", "1a", 0.9652, 0.2482, 0.8272], ["O", "1a", 0.9698, 0.6314, 0.2952]]}}, "notes_on_the_results": {"notes": ["DFT reaches this structure both by itself and after a learned potential has taken the relaxation's first steps. No distortion of lower symmetry was looked for, except any that an order of spins or orbitals brings, so the crystal may be unstable against one.", "The crystal's relaxation began in space group P1 with 42 atoms in the primitive cell, and ended within 0.03 Å of the higher symmetry of space group P-1.", "Through its 4 O, Mg shares corners with 4 P. Through its 6 O, Co1 shares edges with 2 Co, and corners with 6 P. Through its 5 O, Co2 shares an edge with 1 Co, and corners with 5 P. Through its 4 O, Co3 shares corners with 4 P. Through its 4 O, each P shares corners with 0 to 1 Mg, 2 to 4 Co and 1 P (P–O–P 132 to 147°).", "No other structure of this formula was found to lie lower.", "Occupations of the d shells' natural orbitals, out of 1 for each spin, with U = 2.3 eV on Co: Co2, majority 1.00 × 3, 0.99 × 2 and minority 1.00, 0.35, 0.21, 0.18, 0.15; Co3, majority 1.00 × 2, 0.99 × 3 and minority 1.00, 0.32, 0.27, 0.18, 0.13; Co1, majority 1.00 × 3, 0.99 × 2 and minority 0.99, 0.98, 0.11, 0.09, 0.04.", "The electrons with a U may settle in several states, and this is the lowest that a search found in this cell."]}, "run_times": {"relaxation_and_ground_state": ["The learned potential PET-OMat, first guess at the structure, which DFT may not use (42 atoms): 42 s on 4 vCPUs (AMD EPYC).", "r²SCAN+U single point, 51 runs: from 19 s (42 atoms, 24 k-points, light settings) to 3.3 min (42 atoms, 96 k-points, spin-polarised) on 16 vCPUs, summing to 38 min.", "r²SCAN+U search for the lowest filling of the orbitals, 3 runs (spin-polarised, light settings): from 2.6 min (84 atoms, 4 k-points) to 7.9 min (42 atoms, 8 k-points) on 16 vCPUs (AMD EPYC), summing to 18 min.", "r²SCAN+U relaxation, 12 runs: from 79 s (42 atoms, 90 k-points, 5 steps) to 9.7 min (84 atoms, 24 k-points, spin-polarised, 12 steps) on 16 vCPUs (AMD EPYC), summing to 50 min.", "r²SCAN+U single point, with its SCF unconverged (42 atoms, 96 k-points, spin-polarised): 18 min on 16 vCPUs (AMD EPYC).", "r²SCAN+U single point (42 atoms, 96 k-points, spin-polarised): 20 min on 32 vCPUs (AMD EPYC).", "r²SCAN+U single point with band energies, 2 runs (84 atoms, 48 k-points, spin-polarised): 4.8 min (bands at 14 k-points) and 8.6 min (bands at 84 k-points) on 16 vCPUs (AMD EPYC).", "Together these used 47 vCPU-hours."]}}